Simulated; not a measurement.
{"formula": "Cs5AuP2", "space_group": "P6_3/mmc", "property": "electric field gradients and quadrupole couplings", "method": {"name": "r²SCAN+rVV10", "program": "dft", "known_error": "These runs use's own PAW data, which differ from the ground state's."}, "notes": ["The gradients are for atoms at rest. Vzz is the tensor's principal value of largest size. A coupling is the size of eQVzz/h, for the isotope's tabulated quadrupole moment Q (Stone, IAEA, INDC(NDS)-0833, 2021). A site's number counts its element's sites in the structure's order.", "Spin–orbit coupling is left out, which can move the gradients at and beside Au. In our tests it moved some heavy elements' by next to nothing, and Bi's in Bi₂Se₃ by over half."], "caution": "The crystal's structure or ground state is in some doubt; see the notes after the results.", "values": {"sites": {"Cs1": {"Vzz_1e21_V_per_m2": 7.41, "asymmetry": 0.0, "isotope": "133Cs", "quadrupole_coupling_size_MHz": 0.614, "highest_NQR_line_MHz": 0.132}, "Cs2": {"Vzz_1e21_V_per_m2": 17.0, "asymmetry": 0.0, "isotope": "133Cs", "quadrupole_coupling_size_MHz": 1.41, "highest_NQR_line_MHz": 0.302}, "Cs3": {"Vzz_1e21_V_per_m2": -3.0, "asymmetry": 0.0, "isotope": "133Cs", "quadrupole_coupling_size_MHz": 0.249, "highest_NQR_line_MHz": 0.053}, "Au": {"Vzz_1e21_V_per_m2": -63.5, "asymmetry": 0.0, "Vzz_axis": "along c (towards a neighbouring P)", "isotope": "197Au", "quadrupole_coupling_size_MHz": 840, "highest_NQR_line_MHz": 420}, "P": {"Vzz_1e21_V_per_m2": 2.83, "asymmetry": 0.0}}}, "structure": {"cell": {"a": 6.103, "c": 19.54}, "sites": [["Cs", "2c", "1/3", "2/3", 0.25], ["Cs", "4e", 0, 0, 0.1491], ["Cs", "4f", "1/3", "2/3", 0.0491], ["Au", "2d", "1/3", "2/3", 0.75], ["P", "4f", "1/3", "2/3", 0.6273]], "relaxed_in": "r²SCAN+rVV10", "starting_structure": "a calculated one, made by putting other elements into a structure from the Materials Project or the Crystallography Open Database and relaxing it with the learned potential PET-OMat"}, "ground_state": {"method": "r²SCAN+rVV10", "program": "dft", "energy_above_hull_meV_per_atom": 5, "magnetic_order": "none"}, "notes_on_the_results": {"notes": ["By Löwdin's projections in the DFT code, Au's d orbitals hold 9.61 electrons, and dxy + dx²−y² − (dxz + dyz)/2 − dz² is +0.18, with z along the axis of Vzz. These counts move charge from anions to cations, so they compare only between sites with like neighbours, and to about 0.03 electron. A positive imbalance makes Vzz more positive, but uneven p orbitals, which aren't counted, often outweigh it.", "The gradient at Au is less sure than the known error says. Those of linear gold(I) were 11 to 38% too small, and those of square-planar gold(III) up to 1.9 mm/s off, most of all where the measured one is near zero.", "The remaining notes are on the crystal's structure and ground state.", "The crystal lies 5 meV per atom above another structure of this formula, one from our own calculations in space group R-3m.", "In r²SCAN+rVV10, a gap as narrow as this crystal's is often half the real one, or less."]}, "run_times": {"this_property": ["r²SCAN+rVV10 single point with electric field gradients (16 atoms, 72 k-points): 17 s on 4 vCPUs (Intel Xeon).", "r²SCAN+rVV10 single point (16 atoms, 72 k-points): 31 s on 4 vCPUs (AMD EPYC).", "Together these used 3.2 vCPU-minutes."]}}